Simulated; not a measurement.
{"formula": "BaMgAl3", "space_group": "I-4m2", "property": "relaxed structure and formation energy", "method": {"name": "r²SCAN", "program": "dft", "known_error": "On alloys and other crystals with few anions or none in our tests, it missed measured formation enthalpies by 0.05 eV per atom and volumes by 1.5% on average. Its competing phases and elements may have used any of our builds. Put on one zero, their energies agreed within 0.13 meV per atom in nine of ten, but about one magnetic run in fifty ended in another state."}, "notes": ["A learned potential took the relaxation's first steps, and DFT finished it. No distortion of lower symmetry was looked for, except any that an order of spins or orbitals brings, so the crystal may be unstable against one.", "The hull is built from a list of measured and predicted phases of these elements, in the same method. Most of those were relaxed by a learned potential and then loosely by DFT, which in a few left the potential's cell as it was.", "The states at the Fermi level are averaged over about 0.1 eV.", "A label such as Al1 counts that element's sites, in the structure's order.", "The formation energy is relative to bcc Ba, hcp Mg and fcc Al.", "Our list of phases has no other structure of this formula, so none was compared."], "structure": {"cell": {"a": 4.623, "c": 11.799}, "sites": [["Ba", "2a", 0, 0, 0], ["Mg", "2c", 0, 0.5, 0.25], ["Al", "2d", 0, 0.5, 0.75], ["Al", "4e", 0, 0, 0.3858]], "relaxed_in": "r²SCAN", "before_relaxation": {"source": "a calculated one from the Open Quantum Materials Database", "space_group": "I-4m2", "cell": {"a": 4.623, "c": 11.805}, "sites": [["Ba", "2a", 0, 0, 0], ["Mg", "2c", 0, 0.5, 0.25], ["Al", "2d", 0, 0.5, 0.75], ["Al", "4e", 0, 0, 0.3861]]}}, "values": {"formation_energy_eV_per_atom": -0.229, "energy_above_hull_meV_per_atom": 7, "cohesive_energy_eV_per_atom": 3.13, "band_gap_eV": 0.0, "states_at_fermi_level_per_eV_per_atom": 0.35, "unenhanced_sommerfeld_coefficient_mJ_per_K2_per_mol_of_atoms": 0.83, "density_g_per_cm3": 3.2, "volume_Å3_per_atom": 25.21, "magnetic_order": "none", "dimensions_of_bonding": 3, "is_polar": false, "nearest_neighbours_Å": {"Al–Al": 2.69, "Mg–Al": 2.81, "Ba–Al": 3.54}, "neighbours": {"Ba": "12 Al (8 at 3.54 and 4 at 3.75 Å) and 4 Mg at 3.75 Å", "Mg": "8 Al (4 at 2.81 and 4 at 3.27 Å) and 4 Ba at 3.75 Å [distorted cuboctahedron]", "Al1": "4 Al at 2.81 Å, 4 Mg at 3.27 Å and 4 Ba at 3.75 Å [distorted cuboctahedron]", "Al2": "3 Al (1 at 2.69 and 2 at 2.81 Å), 2 Mg at 2.81 Å and 4 Ba at 3.54 Å"}, "lowest_mixture_of_other_formulas": [{"formula": "BaAl4", "space_group": "I4/mmm", "share_of_atoms": 0.63, "formation_energy_eV_per_atom": -0.28, "structure_is_from": "the Materials Project"}, {"formula": "Ba2Mg17", "space_group": "R-3m", "share_of_atoms": 0.224, "formation_energy_eV_per_atom": -0.068, "structure_is_from": "the Materials Project"}, {"formula": "Ba21Al40", "space_group": "P31m", "share_of_atoms": 0.147, "formation_energy_eV_per_atom": -0.298, "structure_is_from": "the Materials Project"}], "energy_above_that_mixture_meV_per_atom": 7}, "notes_on_the_results": {"notes": ["The relaxed crystal is itself among the listed phases, one built by analogy with a form of BaMgIn₃.", "No moments survive from a start with parallel spins."]}, "run_times": {"relaxation_and_ground_state": ["The learned potential PET-MAD, first guess at the structure, which DFT may not use (5 atoms): 10 s on 4 vCPUs (AMD EPYC).", "r²SCAN single point, 4 runs (5 atoms): from 6 s (243 k-points, light settings) to 11 s (864 k-points) on 4 vCPUs (AMD EPYC), summing to 33 s.", "r²SCAN relaxation (5 atoms, 288 k-points, 5 steps): 13 s on 4 vCPUs (AMD EPYC).", "r²SCAN relaxation (5 atoms, 864 k-points, 3 steps): 6 s on 16 vCPUs (AMD EPYC).", "r²SCAN single point with band energies (5 atoms, 400 k-points, bands at 153 k-points): 13 s on 4 vCPUs (AMD EPYC).", "Together these used 6.2 vCPU-minutes."]}}